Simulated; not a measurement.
{"formula": "MnNi2Ga3", "space_group": "P4/mmm", "property": "relaxed structure and formation energy", "method": {"name": "r²SCAN", "program": "dft", "known_error": "On magnetic metals in our tests, it missed measured formation enthalpies by 0.08 eV per atom and volumes by 2% on average. Its competing phases and elements may have used any of our builds. Put on one zero, their energies agreed within 0.13 meV per atom in nine of ten, but about one magnetic run in fifty ended in another state."}, "notes": ["A learned potential took the relaxation's first steps, and DFT finished it. No distortion of lower symmetry was looked for, except any that an order of spins or orbitals brings, so the crystal may be unstable against one.", "The hull is built from a list of measured and predicted phases of these elements, in the same method. Most of those were relaxed by a learned potential and then loosely by DFT, which in a few left the potential's cell as it was.", "In our tests the cohesive energies of 22 transition metals missed by 0.4 eV per atom on average, and a compound carries its elements' errors in proportion.", "The states at the Fermi level are averaged over about 0.1 eV.", "A label such as Ga1 counts that element's sites, in the structure's order.", "The formation energy is relative to antiferromagnetic δ-Mn (lower in r²SCAN than its usual form), ferromagnetic fcc Ni and α-Ga.", "Our list of phases has no other structure of this formula, so none was compared.", "r²SCAN can give a metal moments that are too large, or that the real one lacks, and can choose the wrong order."], "values": {"formation_energy_eV_per_atom": -0.311, "energy_above_hull_meV_per_atom": 75, "cohesive_energy_eV_per_atom": 3.82, "band_gap_eV": 0.0, "states_at_fermi_level_per_eV_per_atom": 0.39, "unenhanced_sommerfeld_coefficient_mJ_per_K2_per_mol_of_atoms": 0.92, "density_g_per_cm3": 8.36, "volume_Å3_per_atom": 12.62, "magnetic_order": "ferromagnetic", "kind_of_order_is_decided_in_this_method": true, "net_moment_μB_per_formula_unit": 3.17, "dimensions_of_bonding": 3, "is_polar": false, "nearest_neighbours_Å": {"Ni–Ga": 2.48, "Mn–Ga": 2.67}, "neighbours": {"Mn": "8 Ga at 2.67 Å and 4 Mn at 2.82 Å [cuboctahedron]", "Ni": "8 Ga (4 at 2.48 and 4 at 2.51 Å) and 4 Ni at 2.82 Å", "Ga1": "8 Ni at 2.48 Å and 4 Ga at 2.82 Å", "Ga2": "4 Ni at 2.51 Å, 4 Mn at 2.67 Å and 4 Ga at 2.82 Å"}, "shortest_distances_of_other_pairs_Å": {"Mn–Ni": 3.3}, "lowest_mixture_of_other_formulas": [{"formula": "Ni2Ga3", "space_group": "P-3m1", "share_of_atoms": 0.556, "formation_energy_eV_per_atom": -0.426, "structure_is_from": "the Materials Project"}, {"formula": "MnNiGa", "space_group": "P6_3/mmc", "share_of_atoms": 0.333, "formation_energy_eV_per_atom": -0.367, "structure_is_from": "the Materials Project"}, {"formula": "MnGa", "space_group": "P4/mmm", "share_of_atoms": 0.111, "formation_energy_eV_per_atom": -0.236, "structure_is_from": "the Materials Project"}], "energy_above_that_mixture_meV_per_atom": 75}, "structure": {"cell": {"a": 2.816, "c": 9.552}, "sites": [["Mn", "1a", 0, 0, 0], ["Ni", "2g", 0, 0, 0.3454], ["Ga", "1d", 0.5, 0.5, 0.5], ["Ga", "2h", 0.5, 0.5, 0.1862]], "relaxed_in": "r²SCAN", "before_relaxation": {"source": "a calculated one from the Alexandria database", "space_group": "P4/mmm", "cell": {"a": 2.764, "c": 9.974}, "sites": [["Mn", "1a", 0, 0, 0], ["Ni", "2g", 0, 0, 0.3386], ["Ga", "1d", 0.5, 0.5, 0.5], ["Ga", "2h", 0.5, 0.5, 0.1758]]}}, "run_times": {"relaxation_and_ground_state": ["The learned potential PET-OMat, first guess at the structure, which DFT may not use (6 atoms): 11 s on 4 vCPUs (AMD EPYC).", "r²SCAN single point, 10 runs (spin-polarised): from 10 s (6 atoms, 128 k-points) to 33 s (12 atoms, 200 k-points, light settings) on 4 vCPUs (Intel Xeon), summing to 3.8 min.", "r²SCAN single point, 5 runs (spin-polarised): from 12 s (12 atoms, 576 k-points) to 50 s (24 atoms, 128 k-points, light settings) on 16 vCPUs (Intel Xeon), summing to 2.0 min.", "r²SCAN relaxation (6 atoms, 484 k-points, spin-polarised, 7 steps): 25 s on 4 vCPUs (Intel Xeon).", "r²SCAN relaxation, 4 runs (spin-polarised): from 11 s (6 atoms, 1,296 k-points, 4 steps) to 26 s (12 atoms, 648 k-points, 6 steps) on 16 vCPUs (Intel Xeon), summing to 63 s.", "r²SCAN single point with band energies (6 atoms, 1,296 k-points, bands at 275 k-points, spin-polarised): 19 s on 16 vCPUs (Intel Xeon).", "Together these used 72 vCPU-minutes."]}}